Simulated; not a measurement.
{"step": "SiH2I2* → SiHI2* + H*", "covered_by": "F*, 20 in the cell, or 14.8 a nm²", "face": "Mo₃Si(110)", "about": "Part of a network of reactions for the thermal atomic layer deposition of Mo3Si on itself. The slab was cut from the crystal at rev-vdW-DF2's lattice (a = 4.891 Å), and is 6.7 Å thick, with its lowest 44% of atoms held and Si outermost. In rev-vdW-DF2 it had the lowest surface energy of 15 endings of 5 low-index faces that aren't polar, each in its smallest cell, at chemical potentials midway between those of the film's equilibria with its two neighbouring solids. In rev-vdW-DF2's tests of this slab with Cl, CO and an adatom, a finer k-mesh than the energies' moved an energy of adsorption by up to 0.008 eV (0.5%), a wider cell (where the site was the same) by 0.005 eV (0.3%), and more held layers by 0.05 eV (3.1%), where the percentages are of those energies' mean size.", "method": "Plane-wave PAW DFT in our DFT code. rev-vdW-DF2 made the structures and vibrations, from starts that learned potentials proposed, and r²SCAN+rVV10, optB88-vdW and RPBE are single points on those structures. optB88-vdW is close kin to rev-vdW-DF2, so their agreement shows little. RPBE has no dispersion, so it binds large fragments too weakly, to the slab and to each other. A star marks what is adsorbed. Energies are electronic, with no zero-point energy unless they say so. PET-MAD ran with D3 dispersion. The slab is Mo48Si24, with its lowest 32 atoms held, in a cell of 1.35 nm² by 25 Å, with a dipole correction. Its k-mesh is 2×2 shifted for structures and 3×3 shifted for energies, which are extrapolated from a Gaussian smearing of 0.2 eV. Each energy had a search for lower electronic states. rev-vdW-DF2's also tested for a magnet, and the other methods have spin only where it found one. In a bond or a structure the slab's atoms are marked (s) and the layer's (l), and z is from the slab's highest atom under the layer alone. Atoms count as bonded within 1.22 times the sum of their covalent radii plus 0.1 Å, and hollows of different stacking aren't told apart. Wavenumbers are with the slab held still, so by the reduced mass the stretch of a bond to one of its atoms is too low, by up to about half where that atom is much the lighter. The layer is held still too, so the stretch of a heavy atom's bond to one of its light atoms can be several times too low. The layer's copies are spectators, and whatever the equation names is added to them. Every structure has that same count, which stay whole on the slab but are arranged anew, and its energy is taken against the layer alone, as its own search arranged it, which needn't be the lowest way. What is added can squeeze the spectators into the rest of a small cell, which can cost more than on a wide face at this coverage. Only a metal atom that is added, bare or in a complex, may bond to spectators, and not if one of its ligands is their like. Any other bond to one counts as another species, and so as another step. Whether such a layer would form, or last at a process's temperature, isn't tested here. Each reactant and product is at its lowest found, in a cell of its own with the whole layer. But SiH2I2* was sought by landing the free molecule, so a lower form may lie behind a barrier. A path may pass through such a form, and the values still count from the given one.", "the_layer_alone_in_rev-vdW-DF2": {"copies_by_their_bonds": {"F to 1 Mo and 1 Si": 13, "F to 1 Si": 7}, "it_rebuilds_the_face": "It moves atoms of the slab by up to about 1.2 Å."}, "search": "The learned potential PET-MAD began 18 scans and 40 guesses with the bonds half made, tried tops in 112 further arrangements of the spectators, and refined the lowest.", "known_errors": ["Against 15 barriers of small molecules on Ru, Rh, Ir and NiAl, derived from measurements (three are those of functionals that match molecular beams, one of them RPBE), the mean absolute error was 0.41 eV (46% of the mean size) in rev-vdW-DF2, 0.50 (55%) in r²SCAN+rVV10, 0.35 (39%) in optB88-vdW and 0.16 (18%) in RPBE. On average rev-vdW-DF2 put the 7 from the gas 0.56 eV (77%) too low, the 5 splittings on the surface 0.29 eV (31%) too low and the 3 recombinations 0.28 eV (22%) too high. In rev-vdW-DF2, 29 differences between them of over 0.2 eV (0.87 on average) were 58% off, and 86% had the right sign. So rev-vdW-DF2 missed our pass mark (0.2 eV and 25%, with differences under 50% off and 85% right in sign). RPBE met it. Trends between faces are barely tested. No measured case had a halogen, a precursor or a large ligand, or was on Mo or a silicide.", "That check is of clean faces. Among spectators only two values were checked, water's binding among O on Ru and CO's barrier to burning among O on Rh (with 0.44 of a layer, against the measured 0.5), and the mean absolute error was 0.18 eV (20% of the mean size) in rev-vdW-DF2, 0.33 (37%) in r²SCAN+rVV10, 0.18 (21%) in optB88-vdW and 0.27 (30%) in RPBE. These are too few for a pass.", "A lower arrangement may exist. A fragment that is no step's reactant has seldom had such a start.", "Of 161 random states and tops on covered faces, a search twice as long from another seed found one lower by over 0.1 eV for 29 (18%), by 1.12 eV at most, and only a higher one for 25. It found one for 1 of the 2 that had none.", "In 14 random cases with no spin in the narrower cells, VASP's r²SCAN+rVV10 gave the saddles' heights over their two ends within 0.008 eV of this program's on average (1.0% of their mean size), and 0.04 eV at worst."], "outcome": "Its barrier is unknown, which doesn't show that the step is slow. At the top that was found, a spectator had reacted or been pushed off, or an atom of the slab had left its site. That may mean that the layer leaves it no room or reacts with it, or only that the search failed.", "reaction_energy_eV": {"covered": {"rev-vdW-DF2": 0.02, "r²SCAN+rVV10": -0.19, "optB88-vdW": 0.04, "RPBE": 0.91, "range": "1.10 eV, 379% of their mean size (0.23 eV without RPBE)", "signs": "differ"}, "clean": {"rev-vdW-DF2": -0.21, "r²SCAN+rVV10": -0.08, "optB88-vdW": -0.24, "RPBE": 0.09}}, "notes": ["SiH2I2* is bound differently on the clean face (Si to 2 Mo and 2 Si; H to 1 Mo (×2)), so the two faces' values are of unlike states."], "doubts": ["Some of these results are doubtful; see the notes after them."], "notes_on_the_results": {"doubts": ["SiH2I2*, with the layer, moves an atom of the slab by about 1.17 Å, so it doesn't simply lie on the face as that was cut.", "In rev-vdW-DF2 2 of 6 starts of SiH2I2* didn't stay as they were. The lowest of those became SiHI2* + H*, 0.49 eV above the given state, which may be short-lived.", "On PET-MAD 37 of 112 starts of SiH2I2* broke up, so it may split where it reaches the slab, as most of those starts put it in a ready hole in the layer. Its state is only the lowest that stayed whole.", "In rev-vdW-DF2 2 of 5 starts of SiH2I2* on the clean face didn't stay as they were. The lowest of those became SiHI2* + H*, 0.04 eV below the given state, which may be short-lived.", "On PET-MAD 36 of 112 starts of SiH2I2* on the clean face broke up, so it may split as it lands. Its state is only the lowest that stayed whole.", "H*, with the layer, moves an atom of the slab by about 1.16 Å, so it doesn't simply lie on the face as that was cut.", "SiHI2*, with the layer, moves an atom of the slab by about 1.19 Å, so it doesn't simply lie on the face as that was cut.", "In rev-vdW-DF2 1 of 5 starts of SiHI2* on the clean face didn't stay as they were. The lowest of those became SiI2* + H*, 0.47 eV above the given state, which may be short-lived."]}, "run_times": ["a search for a fragment's layers with the learned potential PET-MAD (104 atoms): 5,550 s on 16 vCPUs (AMD EPYC).", "anneals by molecular dynamics, and relaxations with a learned potential, and not DFT (92 atoms): 136 s on one shared H100.", "relaxations with a learned potential, and not DFT (92 atoms): 2 s on one shared H100.", "rev-vdW-DF2 relaxation of a slab in our DFT code, 4 runs (92 atoms): 102 to 114 s each on 16 vCPUs (AMD EPYC).", "rev-vdW-DF2 single point on a slab in our DFT code, with a search for lower electronic states, 4 runs (92 to 97 atoms): 50 to 1,043 s each on 16 vCPUs (AMD EPYC, Intel Xeon).", "a search for a fragment's poses with the learned potential PET-MAD (77 atoms): 943 s on 16 vCPUs (AMD EPYC).", "a search for a step's saddles with the learned potential PET-MAD, 2 runs (77 to 97 atoms): 1,110 to 1,789 s each on 16 vCPUs (AMD EPYC).", "a search for a fragment's poses among spectators with the learned potential PET-MAD (97 atoms): 2,029 s on 16 vCPUs (AMD EPYC).", "rev-vdW-DF2 search for a saddle and its ends in our DFT code, with the learned potential PET-MAD choosing the steps (97 atoms): 1,959 s on 16 vCPUs (AMD EPYC).", "r²SCAN+rVV10 single point on a slab in our DFT code, with a search for lower electronic states, 2 runs (92 to 97 atoms): 194 to 202 s each on 16 vCPUs (AMD EPYC).", "optB88-vdW single point on a slab in our DFT code, with a search for lower electronic states, 2 runs (92 to 97 atoms): 204 to 208 s each on 16 vCPUs (Intel Xeon).", "RPBE single point on a slab in our DFT code, with a search for lower electronic states, 2 runs (92 to 97 atoms): 57 to 86 s each on 16 vCPUs (AMD EPYC, Intel Xeon).", "rev-vdW-DF2 force constants of an adsorbate by finite differences in our DFT code (97 atoms): 539 s on 16 vCPUs (AMD EPYC)."]}